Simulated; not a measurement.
{"formula": "Ga0.923B0.077N", "space_group": "F-43m", "property": "random alloy", "of": {"alloy": "Ga1-xBxN", "x": 0.077}, "method": {"name": "r²SCAN on a special quasirandom cell of 130 atoms, at 0 K and without the entropy of mixing; the gap is HSE06's without spin–orbit coupling, self-consistent on one k-point, plus what a dense mesh adds in the end members, and with degenerate band edges averaged", "program": "The DFT code, and icet 4.0 for the arrangement", "known_error": "In our tests on 14 alloys of tetrahedral semiconductors, the gap (with spin–orbit coupling, where that was calculated) was on average 0.2 eV narrower than the measured one (mostly at low temperature); and two nitrides' bowing was on average 0.4 eV too small."}, "notes": ["In our tests two codes' mixing energies differed by up to 1.3 meV per atom, which here would be 0.04 eV in the interaction parameter.", "The distances are means over each shared site's 4 nearest atoms.", "The formation energy is relative to α-Ga, α-rhombohedral B and N₂ molecules."], "structure": {"cell": {"a": 4.43}, "sites": [[{"Ga": 0.923, "B": 0.077}, "4a", 0, 0, 0], ["N", "4c", 0.25, 0.25, 0.25]], "relaxed_in": "r²SCAN", "starting_structure": "one between the relaxed GaN and BN, both begun in the structure of GaN, which is a calculated one from the Open Quantum Materials Database"}, "values": {"band_gap_eV": 3.24, "band_gap_with_spin_orbit_eV": 3.24, "gap_type": "direct", "valence_top_at": "Γ", "conduction_bottom_at": "Γ", "end_members_gaps_in_this_structure_eV": {"GaN": 3.0, "BN": 5.79}, "mixing_energy_meV_per_atom": 67.6, "interaction_parameter_eV_per_shared_site": 1.904, "formation_energy_eV_per_atom": -0.631, "density_g_per_cm3": 6.05, "volume_Å3_per_atom": 10.87, "volume_above_vegards_law_percent": 0.1, "mean_nearest_neighbour_distances_Å": {"Ga–N": 1.94, "B–N": 1.66}}, "ground_state": {"method": "r²SCAN", "program": "dft", "energy_above_hull_meV_per_atom": 79}, "notes_on_the_results": {"notes": ["The bowing is of the gap at Γ, which is 3.00 eV in GaN and 10.59 in BN.", "Among measured and predicted phases the hull is of GaN (P6_3mc) and BN (P6_3/mmc), and lies 11 meV per atom below the end members in this structure, from which the mixing energy is taken.", "The structure is the supercell's average, in GaN's symmetry, and the atoms lie up to 0.34 Å from its sites. A learned potential took the relaxation's first steps, and DFT finished it."]}, "run_times": {"this_property": ["r²SCAN single point, 3 runs (2 atoms): from 3 s (7×7×7 k-mesh, spin-polarised) to 7 s (520 k-points) on 4 vCPUs, summing to 13 s.", "r²SCAN relaxation (2 atoms, 7×7×7 k-mesh, 2 steps): 4 s on 4 vCPUs (Intel Xeon Platinum 8488C).", "r²SCAN single point with band energies, 2 runs (2 atoms, 7×7×7 k-mesh): 3 s (bands at 96 k-points) and 3 s (bands at 2 k-points) on 4 vCPUs (AMD EPYC 9R45).", "The learned potential PET-MAD, first guess at the structure, which DFT may not use (2 atoms): 16 s on 4 vCPUs (AMD EPYC).", "r²SCAN single point, 3 runs (2 atoms): from 4 s (9×9×9 k-mesh, spin-polarised) to 6 s (520 k-points) on 4 vCPUs (Intel Xeon), summing to 14 s.", "r²SCAN relaxation (2 atoms, 9×9×9 k-mesh, 5 steps): 4 s on 4 vCPUs (Intel Xeon).", "r²SCAN relaxation (130 atoms, 2×2×2 k-mesh, 4 steps): 71 s on 16 vCPUs (Intel Xeon).", "r²SCAN single point with band energies, 4 runs (2 atoms): from 5 s (9×9×9 k-mesh, bands at 5 k-points) to 6 s (9×9×9 k-mesh, bands at 146 k-points) on 4 vCPUs (Intel Xeon), summing to 21 s.", "r²SCAN single point with band energies (130 atoms, 1 k-point, bands at 1 k-point): 21 s on 16 vCPUs (Intel Xeon).", "The learned potential PET-MAD, relaxations of the shaken end members, with the choice of their supercell (130 atoms): 42 s on 4 vCPUs (Intel Xeon).", "HSE06 single point with band energies, 4 runs (2 atoms, bands at 2 k-points): from 5 s (65 k-points) to 9 s (432 k-points) on 16 vCPUs, summing to 27 s.", "icet and the learned potential PET-MAD, search for a special quasirandom structure, and its relaxation to start DFT from (130 atoms): 41 s on 4 vCPUs (Intel Xeon).", "r²SCAN+SOC single point with band energies, 2 runs (2 atoms, 65 k-points, bands at 2 k-points): 5 to 8 s each on 4 vCPUs (Intel Xeon).", "HSE06 single point with unfolded bands (130 atoms, 1 k-point, bands at 1 k-point): 9.2 min on 16 vCPUs (AMD EPYC).", "Together these used 3.2 vCPU-hours.", "Its runs, timed or not, include those on its pure end members."]}}